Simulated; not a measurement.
{"formula": "Sr3Mg11", "space_group": "Immm", "property": "electric field gradients and quadrupole couplings", "method": {"name": "r²SCAN", "program": "dft", "known_error": "In our tests on 74 crystals, 83 quadrupole couplings of various elements lay typically 10% from the measured ones, and within 25% four times in five, though small ones can be far off."}, "notes": ["The gradients are for atoms at rest. Vzz is the tensor's principal value of largest size. A coupling is the size of eQVzz/h, for the isotope's tabulated quadrupole moment Q (Stone, IAEA, INDC(NDS)-0833, 2021). A site's number counts its element's sites in the structure's order."], "caution": "Some of these results are doubtful; see the notes after them.", "values": {"sites": {"Sr1": {"Vzz_1e21_V_per_m2": -2.96, "asymmetry": 0.73, "isotope": "87Sr", "quadrupole_coupling_size_MHz": 21.8, "highest_NQR_line_MHz": 3.48}, "Sr2": {"Vzz_1e21_V_per_m2": 0.96, "asymmetry": 0.32, "isotope": "87Sr", "quadrupole_coupling_size_MHz": 7.11, "highest_NQR_line_MHz": 1.18}, "Mg1": {"Vzz_1e21_V_per_m2": -0.3, "asymmetry": 0.04, "Vzz_axis": "along c", "isotope": "25Mg", "quadrupole_coupling_size_MHz": 1.44, "highest_NQR_line_MHz": 0.433}, "Mg2": {"Vzz_1e21_V_per_m2": 0.94, "asymmetry": 0.47, "Vzz_axis": "along b", "isotope": "25Mg", "quadrupole_coupling_size_MHz": 4.5, "highest_NQR_line_MHz": 1.3}, "Mg3": {"Vzz_1e21_V_per_m2": 0.95, "asymmetry": 0.47, "Vzz_axis": "at 76° to its shortest bond (to Mg)", "isotope": "25Mg", "quadrupole_coupling_size_MHz": 4.58, "highest_NQR_line_MHz": 1.32}, "Mg4": {"Vzz_1e21_V_per_m2": -0.72, "asymmetry": 0.83, "Vzz_axis": "at 59° to its shortest bond (to Mg)", "isotope": "25Mg", "quadrupole_coupling_size_MHz": 3.46, "highest_NQR_line_MHz": 0.94}}}, "structure": {"cell": {"a": 5.167, "b": 10.448, "c": 15.203}, "sites": [["Sr", "2a", 0, 0, 0], ["Sr", "4i", 0, 0, 0.2958], ["Mg", "2d", 0.5, 0, 0.5], ["Mg", "4h", 0, 0.1819, 0.5], ["Mg", "8l", 0, 0.2875, 0.1288], ["Mg", "8l", 0, 0.352, 0.3312]], "relaxed_in": "r²SCAN", "starting_structure": "a calculated one from the Alexandria database"}, "ground_state": {"method": "r²SCAN", "program": "dft", "energy_above_hull_meV_per_atom": 61, "magnetic_order": "none"}, "notes_on_the_results": {"notes": ["At Mg1, a coarser mesh of k-points changes the gradient by 13%.", "At Sr1 and Sr2, a coarser mesh of k-points may change the gradient by up to a quarter, or by 0.04 × 10²¹ V/m² where it is small.", "Where the asymmetry is near 1, Vzz's sign and axis say little."]}, "run_times": {"this_property": ["r²SCAN single point with electric field gradients, 2 runs (14 atoms): 9 s (540 k-points) and 11 s (288 k-points) on 16 vCPUs (AMD EPYC)."]}}